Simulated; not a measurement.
{"formula": "K2Na2P4O12·2H2O", "space_group": "P-1", "property": "band gap under pressure", "method": {"name": "r²SCAN, from cells of slightly less and more volume with the shape and atoms relaxed, at 0 K", "program": "dft", "known_error": "In our tests of r²SCAN on nine mostly stiff crystals without moments, the gap's dE/d ln V was on average 1.0 eV from the measured one and its dE/dP 7 meV per GPa, though a soft crystal's error per GPa can be many times that."}, "notes": ["The remaining notes are on the crystal's structure and ground state.", "The gap in r²SCAN is typically 20 to 30% too narrow, by our tests."], "structure": {"cell": {"a": 7.867, "b": 7.886, "c": 11.284, "alpha": 73.34, "beta": 84.43, "gamma": 90.12}, "sites": [["K", "2i", 0.161, 0.237, 0.0622], ["K", "2i", 0.275, 0.3561, 0.4368], ["Na", "2i", 0.167, 0.8527, 0.5785], ["Na", "2i", 0.3765, 0.7903, 0.0765], ["H", "2i", 0.3121, 0.9989, 0.3444], ["H", "2i", 0.4797, 0.0388, 0.3881], ["H", "2i", 0.4548, 0.7791, 0.8416], ["H", "2i", 0.488, 0.4103, 0.1187], ["P", "2i", 0.0085, 0.5266, 0.2091], ["P", "2i", 0.0531, 0.8421, 0.2913], ["P", "2i", 0.2837, 0.0673, 0.7897], ["P", "2i", 0.3547, 0.4482, 0.7126], ["O", "2i", 0.0084, 0.1273, 0.588], ["O", "2i", 0.0327, 0.6311, 0.3116], ["O", "2i", 0.0347, 0.337, 0.2724], ["O", "2i", 0.0776, 0.0782, 0.8121], ["O", "2i", 0.1071, 0.6176, 0.0884], ["O", "2i", 0.1918, 0.4431, 0.8127], ["O", "2i", 0.2259, 0.9086, 0.2292], ["O", "2i", 0.3254, 0.9282, 0.7268], ["O", "2i", 0.3339, 0.2555, 0.6885], ["O", "2i", 0.3357, 0.582, 0.5922], ["O", "2i", 0.3497, 0.0576, 0.9103], ["O", "2i", 0.3574, 0.0317, 0.4126], ["O", "2i", 0.4906, 0.3032, 0.0921], ["O", "2i", 0.4892, 0.5509, 0.223]], "relaxed_in": "r²SCAN", "starting_structure": "a measured one from the Crystallography Open Database"}, "values": {"gap_slope_with_pressure_meV_per_GPa": 120, "gap_slope_with_log_volume_eV": -3.26, "least_direct_gap_slope_with_log_volume_eV": -3.41, "hydrostatic_bulk_modulus_GPa": 27.2}, "ground_state": {"method": "r²SCAN", "program": "dft", "energy_above_hull_meV_per_atom": 21, "band_gap_eV": 6.18, "magnetic_order": "none"}, "notes_on_the_results": {"notes": ["With 2% less and more volume (steps of 0.02 in ln V), and the shape and atoms relaxed, the pressure changes by +0.57 and −0.51 GPa, which is a bulk modulus of 27.2 GPa. Each 1% of volume changes a by 0.38%, b by 0.41% and c by 0.19%, and the angles too.", "The r²SCAN gap changes by +65 meV when squeezed and by −65 meV when stretched, so dE/d ln V is −3.26 eV and dE/dP is 119.7 meV per GPa.", "The least direct gap changes by +68 meV when squeezed and by −69 meV when stretched, so its dE/d ln V is −3.41 eV and its dE/dP is 125.4 meV per GPa."]}, "run_times": {"this_property": ["r²SCAN relaxation in a fixed cell, 9 runs (52 atoms, 72 k-points): from 66 s (4 steps) to 2.1 min (7 steps) on 16 vCPUs, summing to 15 min.", "r²SCAN single point with band energies, 3 runs (52 atoms, 18 k-points): from 23 s (bands at 37 k-points) to 28 s (bands at 56 k-points) on 16 vCPUs (AMD EPYC), summing to 78 s.", "Together these used 4.3 vCPU-hours."]}}